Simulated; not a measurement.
{"formula": "C7H6NNaO3S2", "space_group": "P2_12_12_1", "property": "surface energy and band edges", "of": {"face": "(0 1 1)", "termination": "H, with O (out of NaCHO2N) at 0.28 Å, CH at 1.06 Å, O at 1.21 Å, S (out of CS) at 1.39 Å, half a plane of C2H4 at 1.65 Å, C (out of CS) at 1.80 Å, C2HO at 2.46 Å, NaCHON (out of NaCHO2N) at 2.88 Å, C at 3.12 Å and C2H2S at 3.45 Å beneath it as cut"}, "method": {"name": "r²SCAN+rVV10 on a slab, with HSE06 for the band edges that are marked so", "program": "dft", "known_error": "In our tests on ten faces, ionisation energies were on average 0.4 eV off in HSE06 and 0.8 in r²SCAN, and up to 1.1 and 1.7 too low (MgO), and seven faces' affinities 0.3 and 0.4 eV off on average, and up to 0.9 and 1.2; the surface energy is untested."}, "notes": ["The band edges are the crystal's own, and leave out the face's states in the gap.", "Layers, chains or molecules can stay where the learned potential left them, with forces under the limit, so the outer atoms' moves are unsure.", "The cut isn't flat, but goes round some atoms.", "The cut breaks 4.8 Na–O (2.32 to 2.41 Å) bonds per nm², for the two new faces together.", "The slab is bare and stoichiometric. A learned potential (PET-OMat) chose its cut and starting positions, from which r²SCAN+rVV10 relaxed it, with its middle held. A reconstruction may have been missed.", "The remaining notes are on the crystal's structure and ground state.", "The gap in r²SCAN+rVV10 is typically 20 to 30% too narrow, by our tests."], "structure": {"cell": {"a": 4.602, "b": 7.447, "c": 26.122}, "sites": [["Na", "4a", 0.0012, 0.1716, 0.2454], ["C", "4a", 0.0285, 0.3087, 0.4472], ["C", "4a", 0.1048, 0.4413, 0.9023], ["C", "4a", 0.0969, 0.8321, 0.6294], ["C", "4a", 0.0898, 0.4706, 0.4718], ["C", "4a", 0.173, 0.6022, 0.8783], ["C", "4a", 0.1487, 0.2692, 0.3996], ["C", "4a", 0.2244, 0.4034, 0.9499], ["O", "4a", 0.1739, 0.9345, 0.299], ["O", "4a", 0.1988, 0.2489, 0.6873], ["O", "4a", 0.2093, 0.5827, 0.7771], ["N", "4a", 0.1701, 0.9088, 0.6739], ["H", "4a", 0.1141, 0.7119, 0.0347], ["H", "4a", 0.0392, 0.9197, 0.3281], ["H", "4a", -0.0047, 0.4974, 0.5091], ["H", "4a", 0.1744, 0.2783, 0.9691], ["H", "4a", 0.1009, 0.1447, 0.3802], ["H", "4a", 0.1339, 0.0629, 0.8143], ["S", "4a", 0.001, 0.0995, 0.6815], ["S", "4a", 0.2117, 0.6285, 0.6107]], "relaxed_in": "r²SCAN+rVV10", "starting_structure": "a measured one from the Crystallography Open Database", "slab": {"atoms": 240, "thickness_A": 21.5, "surface_cell": {"a": 4.6, "b": 27.16, "gamma": 90.0}}}, "values": {"surface_energy_J_per_m2": 0.22, "ionisation_energy_eV": 6.26, "electron_affinity_eV": 3.61, "ionisation_energy_hse06_eV": 6.79, "electron_affinity_hse06_eV": 3.3, "gap_at_face_eV": 2.24, "filled_surface_states_above_valence_top_eV": 0.41, "tensile_surface_stress_averaged_over_directions_N_per_m": 0.1, "outer_atoms_move_out_from_slab_middle_A": {"H": -0.02}}, "ground_state": {"method": "r²SCAN+rVV10", "program": "dft", "energy_above_hull_meV_per_atom": 217, "magnetic_order": "none"}, "notes_on_the_results": {"notes": ["The remaining notes are on the crystal's structure and ground state.", "Its volume ends 6% smaller than in the measured structure from which it began. The calculation leaves out thermal and zero-point expansion."]}, "run_times": {"this_property": ["The learned potential PET-OMat, first guess at the structure, which DFT may not use (80 atoms): 53 s on 4 vCPUs (AMD EPYC).", "The learned potential PET-OMat, screening and relaxations of candidate slabs, 6 runs: from 10 s (at most 128 atoms) to 16 min (at most 200 atoms, 1 face) on 16 vCPUs (AMD EPYC), summing to 48 min.", "r²SCAN+rVV10 relaxation in a fixed cell, 8 runs (cell with vacuum): from 44 s (80 atoms, 12 k-points, 5 steps) to 6.1 min (160 atoms, 4 k-points, 15 steps) on 16 vCPUs, summing to 20 min.", "r²SCAN+rVV10 single point, 15 runs: from 12 s (80 atoms, 20 k-points) to 2.1 min (160 atoms, 5 k-points, cell with vacuum) on 16 vCPUs, summing to 15 min.", "r²SCAN+rVV10 single point with band energies, 5 runs: from 22 s (80 atoms, 15 k-points, bands at 1 k-point) to 8.0 min (240 atoms, 5 k-points, bands at 13 k-points, cell with vacuum) on 16 vCPUs (Intel Xeon), summing to 25 min.", "HSE06 single point with band energies (80 atoms, 15 k-points, bands at 4 k-points): 53 s on 32 vCPUs (AMD EPYC).", "HSE06 single point, 4 runs (cell with vacuum): from 91 s (80 atoms, 6 k-points) to 4.2 min (160 atoms, 3 k-points) on 16 vCPUs, summing to 12 min.", "Together these used 32 vCPU-hours.", "These runs were for 4 cuts of its faces together."]}}